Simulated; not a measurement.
{"formula": "Sr2SnS3F2", "space_group": "Pnma", "property": "relaxed structure and ground state", "method": {"name": "revPBE+D3", "program": "dft", "in_general": "The crystal is relaxed with density functional theory in a plane-wave PAW code, using revPBE+D3, with spin. That is revPBE, a GGA functional, with the D3(BJ) correction for dispersion forces. DFT starts from a learned potential's guess (PET-MAD or PET-OMat) where that lies near the starting structure, and from the starting structure too where the guess goes far. A few collinear magnetic orders are tried wherever a moment survives, and the relaxation keeps the starting symmetry unless such an order lowers it. All this is at 0 K, for perfectly ordered crystals, without zero-point energy, spin–orbit coupling or a Hubbard U."}, "values": {"volume_Å3_per_atom": 20.68, "density_g_per_cm3": 4.3, "formation_energy_eV_per_atom": -2.261, "band_gap_eV": 2.11, "least_direct_gap_eV": 2.11, "magnetic_order": "none"}, "structure": {"cell": {"a": 5.912, "b": 19.016, "c": 5.887}, "sites": [["Sr", "8d", 0.2465, 0.0751, -0.0032], ["Sn", "4c", 0.3496, 0.25, 0.5704], ["S", "4c", 0.2622, 0.25, -0.0146], ["S", "8d", 0.2573, 0.6333, -0.0126], ["F", "8d", 0.0009, 0.4996, 0.2525]], "relaxed_in": "revPBE+D3", "starting_structure": "a measured one from the Crystallography Open Database", "before_relaxation": {"space_group": "Pnma", "cell": {"a": 5.936, "b": 18.842, "c": 5.949}, "sites": [["Sr", "8d", 0.247, 0.0736, 0.002], ["Sn", "4c", 0.335, 0.25, 0.553], ["S", "4c", 0.245, 0.25, 0.001], ["S", "8d", 0.246, 0.6338, 0.006], ["F", "8d", 0.027, 0.503, 0.232]]}}, "measured": ["Measured at an unlisted temperature: a = 5.936 Å, b = 18.842 Å and c = 5.949 Å (Inorganic Chemistry 45, 917, 2006; COD 4343867). The relaxed volume is 0.5% smaller. In the measured cell, the relaxed fractional coordinates put every atom within 0.21 Å of its measured place."], "notes_on_the_results": {"notes": ["Relaxed Sr₂SnS₃F₂: space group Pnma, 32 atoms in the primitive cell, 20.68 Å³ per atom, 4.30 g/cm³", "Neighbours: Sr has 4 F (2 at 2.52, 1 at 2.53 and 1 at 2.54 Å) and 5 S at 3.09 to 3.33 Å [1 more S at 3.96 Å]. Sn has 4 S (2 at 2.36, 1 at 2.46 and 1 at 2.50 Å) [SnS₄, with angles of 98, 104, 110 and 140°]. S1 has 2 Sn at 2.46 and 2.50 Å (94° apart) and 2 Sr at 3.33 Å. S2 has 1 Sn at 2.36 Å and 4 Sr at 3.09 to 3.20 Å. F has 4 Sr (2 at 2.52, 1 at 2.53 and 1 at 2.54 Å). The shortest Sn–Sn distance is 3.63 Å.", "DFT ends in this structure both from the starting structure and from a learned potential's guess.", "Formation energy: −2.261 eV per atom, from fcc Sr (space group Fm-3m), white Sn (space group I4_1/amd; revPBE+D3 puts this form 96 meV per atom lower than grey Sn), orthorhombic S₈ (space group Fddd) and F₂ molecules.", "Magnetism: no moments survive from a start with parallel spins.", "Band gap (revPBE+D3): 2.11 eV, direct, at Γ."]}, "run_times": {"this_calculation": ["The learned potential PET-MAD, first guess at the structure, which DFT may not use (32 atoms): 13 s on 4 vCPUs (Intel Xeon).", "revPBE+D3 single point, 2 runs (32 atoms, 16 k-points, spin-polarised): 24 to 26 s each on 4 vCPUs (AMD EPYC).", "revPBE+D3 single point (32 atoms, 80 k-points): 9 s on 16 vCPUs (AMD EPYC).", "revPBE+D3 relaxation (32 atoms, 16 k-points, 6 steps): 25 s on 16 vCPUs (Intel Xeon).", "revPBE+D3 relaxation (32 atoms, 12 k-points, 5 steps): 17 s on 4 vCPUs (AMD EPYC).", "revPBE+D3 single point with band energies (32 atoms, 16 k-points, bands at 48 k-points): 13 s on 16 vCPUs (AMD EPYC).", "revPBE+D3 single point with band energies (32 atoms, 16 k-points, bands at 4 k-points): 16 s on 4 vCPUs (AMD EPYC).", "s-dftd3, D3 dispersion energies at several volumes (32 atoms): 1 s on 4 vCPUs (AMD EPYC).", "Together these used 19 vCPU-minutes."]}}